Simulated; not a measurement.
{"formula": "BaNiP", "space_group": "P2_1/c", "property": "relaxed structure and formation energy", "method": {"name": "r²SCAN", "program": "dft", "known_error": "On compounds other than oxides and halides in our tests, it missed measured formation enthalpies by 0.06 eV per atom and volumes by 1.6% on average. Its competing phases and elements may have used any of our builds. Put on one zero, their energies agreed within 0.13 meV per atom in nine of ten, but about one magnetic run in fifty ended in another state."}, "notes": ["A learned potential took the relaxation's first steps, and DFT finished it. No distortion of lower symmetry was looked for, except any that an order of spins or orbitals brings, so the crystal may be unstable against one.", "The hull is built from a list of measured and predicted phases of these elements, in the same method. Most of those were relaxed by a learned potential and then loosely by DFT, which in a few left the potential's cell as it was.", "In our tests the cohesive energies of 22 transition metals missed by 0.4 eV per atom on average, and a compound carries its elements' errors in proportion.", "The formation energy is relative to bcc Ba, ferromagnetic fcc Ni and black P (measured enthalpies usually start from red P or else from white P, which lies higher)."], "caution": "Some of these results are doubtful; see the notes after them.", "structure": {"cell": {"a": 6.146, "b": 7.39, "c": 7.407, "beta": 126.71}, "sites": [["Ba", "4e", 0.1226, 0.0058, 0.3127], ["Ni", "4e", 0.499, 0.1186, 0.1167], ["P", "4e", 0.4846, 0.6738, 0.6675]], "relaxed_in": "r²SCAN", "before_relaxation": {"source": "a calculated one from the Open Quantum Materials Database", "space_group": "P2_1/c", "cell": {"a": 6.188, "b": 7.409, "c": 7.446, "beta": 126.69}, "sites": [["Ba", "4e", 0.1265, 0.0125, 0.315], ["Ni", "4e", 0.4991, 0.1195, 0.1171], ["P", "4e", 0.4671, 0.6736, 0.6586]]}}, "values": {"formation_energy_eV_per_atom": -1.016, "energy_above_hull_meV_per_atom": 0, "cohesive_energy_eV_per_atom": 4.37, "band_gap_eV": 0.0, "states_at_fermi_level_per_eV_per_atom": 0.03, "unenhanced_sommerfeld_coefficient_mJ_per_K2_per_mol_of_atoms": 0.07, "density_g_per_cm3": 5.59, "volume_Å3_per_atom": 22.48, "magnetic_order": "none", "dimensions_of_bonding": 3, "is_polar": false, "nearest_neighbours_Å": {"Ni–P": 2.17, "Ba–P": 3.28}, "neighbours": {"Ba": "6 P at 3.28 to 3.64 Å and 6 Ni at 3.29 to 3.52 Å", "Ni": "3 P (1 at 2.17 and 2 at 2.20 Å) and 1 Ni at 2.47 Å [NiP₃, flat, with angles of 112 and 124°]", "P": "3 Ni (1 at 2.17 and 2 at 2.20 Å) and 6 Ba at 3.28 to 3.64 Å"}, "shortest_distances_of_other_pairs_Å": {"Ba–Ba": 3.72}, "lowest_mixture_of_other_formulas": [{"formula": "Ba3P2", "space_group": "I-42d", "share_of_atoms": 0.5, "formation_energy_eV_per_atom": -1.243, "structure_is_from": "the Materials Project"}, {"formula": "BaNi8P4", "space_group": "I4/m", "share_of_atoms": 0.433, "formation_energy_eV_per_atom": -0.673, "structure_is_from": "OQMD"}, {"formula": "Ni", "share_of_atoms": 0.067}], "energy_above_that_mixture_meV_per_atom": -103}, "notes_on_the_results": {"notes": ["The states at the Fermi level are averaged over about 0.1 eV. Its bands overlap so little that this average may be what gives it most of them, so they and the Sommerfeld coefficient are only rough.", "Through its 6 P, Ba shares a face with 1 Ba, edges with 5 Ba and 6 Ni, and corners with 16 Ba (Ba–P–Ba 102 to 153°) and 6 Ni. Through its 3 P, Ni shares edges with 6 Ba and 1 Ni, and corners with 6 Ba and 4 Ni (Ni–P–Ni 146°).", "Another structure of this formula, one built by analogy with a form of BaPdP, in space group Cmce, is level with the crystal, and has nearly the same volume.", "No lower state came from starting with parallel spins.", "Any gap is under 0.05 eV, as the valence and conduction bands touch or nearly do. They are at most 0.01 eV apart.", "Its bands, in r²SCAN, touch or overlap only slightly, and that functional can close a real gap."]}, "run_times": {"relaxation_and_ground_state": ["The learned potential PET-OMat, first guess at the structure, which DFT may not use (12 atoms): 9 s on 4 vCPUs (AMD EPYC).", "r²SCAN single point, 2 runs (12 atoms): 10 s (126 k-points, light settings) and 19 s (36 k-points, spin-polarised) on 4 vCPUs (AMD EPYC).", "r²SCAN single point, 2 runs (12 atoms, 126 k-points, spin-polarised, light settings): 9 to 11 s each on 16 vCPUs (AMD EPYC).", "r²SCAN relaxation, 2 runs (12 atoms): 17 s (350 k-points, 2 steps) and 22 s (144 k-points, 7 steps) on 16 vCPUs (AMD EPYC).", "r²SCAN single point with band energies, 3 runs (12 atoms, 180 k-points): from 8 s (bands at 21 k-points) to 21 s (bands at 282 k-points) on 16 vCPUs (AMD EPYC), summing to 38 s.", "Together these used 28 vCPU-minutes."]}}